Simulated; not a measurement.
{"formula": "Nb5P4", "space_group": "I4/m", "property": "Bader charges", "method": {"name": "r²SCAN, with Bader's analysis of the density", "program": "our DFT code", "known_error": "In our tests on over 100 crystals, our DFT code's and VASP's mean charges of an element differed by 0.01 e in the median, and by about 0.3 e at most, in perchlorates, where our DFT code's match a calculation with all the electrons."}, "notes": ["Sites are numbered by element in the order of the structure's list, and are given only where an element's atoms differ by 0.05 e or more.", "A Bader charge is not an oxidation state: in a salt it's usually smaller, and in an alloy it also counts how the atoms share the space.", "Our own script averages the atoms' charges, and gives any maximum of the density on a bond between two like atoms of a non-metal or metalloid to those atoms.", "Electrons between the atoms, as in an electride, count as an atom's unless the density has a maximum there."], "structure": {"cell": {"a": 9.713, "c": 3.412}, "sites": [["Nb", "2a", 0, 0, 0], ["Nb", "8h", 0.3011, 0.3716, 0], ["P", "8h", 0.059, 0.2696, 0]], "relaxed_in": "r²SCAN", "starting_structure": "a calculated one from the Alexandria database"}, "values": {"mean_charges_e": {"Nb": 1.01, "P": -1.27}, "charges_of_unlike_sites_e": {"Nb1": 0.66, "Nb2": 1.1}, "mean_basin_volumes_Å3": {"Nb": 14.3, "P": 22.4}}, "ground_state": {"method": "r²SCAN", "program": "our DFT code", "energy_above_hull_meV_per_atom": 179, "magnetic_order": "none"}, "run_times": {"this_property": ["Our DFT code, r²SCAN single point with Bader charges (9 atoms, 625 k-points): 20 s on 4 vCPUs (AMD EPYC)."]}}